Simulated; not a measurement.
{"formula": "NbS2Br2", "space_group": "P-1", "property": "refractive index and optical absorption", "method": {"name": "r²SCAN+rVV10 by independent particles, moved to HSE06's gap, without excitons, local fields, phonons or spin–orbit coupling", "program": "dft", "known_error": "In our tests on 54 crystals with direct gaps over 1.2 eV, it missed the refractive index measured below the gap by 3% on average, while Abbe numbers were about a quarter too high, and absorption near the edge was often only half the measured."}, "notes": ["Local fields would lower the index and the absorption most for light polarised perpendicular to its layers. In our tests on four layered semiconductors, that index less the one within the layers was 0.2 to 0.6 too high, so a large birefringence may be half the real one, and a small one many times too small or of the wrong sign.", "The onsets share the error of HSE06's gap. We have no test on such crystals, and in our tests on other compounds of early transition metals HSE06 was usually wider than the measured gap, mostly an edge of absorption, by 0.4 to 1.0 eV.", "Coordinates of k are in the reciprocal axes of the conventional cell.", "The remaining notes are on the crystal's structure and ground state.", "The gap in r²SCAN+rVV10 is typically 20 to 30% too narrow, by our tests."], "values": {"refractive_index_at_long_wavelengths": 2.46, "electronic_permittivity": 6.05, "refractive_index_at_589_nm": 2.63, "refractive_index_at_589_nm_by_polarisation": {"nearly perpendicular to the ab plane": 2.47, "at 58° from b": 2.64, "at 28° from a": 2.76}, "birefringence_at_long_wavelengths": 0.203, "birefringence_at_589_nm": 0.29, "abbe_number": null, "onset_of_direct_absorption_at_1_per_μm_eV": 2.63, "onset_above_band_gap_eV": 0.2, "onset_of_direct_absorption_at_10_per_μm_eV": 3.58, "direct_absorption_at_589_nm_per_μm": 0, "efficiency_of_an_ideal_solar_cell_0.5_μm_thick_by_direct_absorption_percent": 9.3}, "structure": {"cell": {"a": 6.562, "b": 6.569, "c": 7.264, "alpha": 89.91, "beta": 67.38, "gamma": 60.47}, "sites": [["Nb", "2i", 0.1269, 0.1244, 0.4991], ["S", "2i", 0.1466, 0.9406, 0.1879], ["S", "2i", 0.2009, 0.7604, 0.6344], ["Br", "2i", 0.2446, 0.4179, 0.2647], ["Br", "2i", 0.348, 0.1792, 0.7353]], "relaxed_in": "r²SCAN+rVV10", "starting_structure": "a calculated one from the Materials Project"}, "ground_state": {"method": "r²SCAN+rVV10", "program": "dft", "energy_above_hull_meV_per_atom": 0, "magnetic_order": "none"}, "notes_on_the_results": {"notes": ["Every transition is moved up by 0.72 eV, which makes the least direct gap 2.47 eV, as in HSE06. The band gap in HSE06 is 2.43 eV, and without phonons nothing is absorbed between the two.", "The transition across r²SCAN+rVV10's least direct gap, at the zone-boundary point k = (0.5, 0.5, 0.5), is forbidden or nearly so: its Kane energy 2|p|²/m is under 0.01 eV. The first transition at that point whose mean Kane energy is 1 eV or more lies 1.33 eV higher.", "Some polarisation reaches 1 per μm at 2.56 eV, and at 2.86 eV all of them do, a spread of 0.30 eV. The first polarisation lies at 64° from a and the last at 32° from c, 67° apart.", "Up to 9 eV, the mean ε₂, smoothed, has peaks of 8.0 at 3.9 eV and 8.4 at 5.6 eV.", "The mean index rises by 0.1798 from 656 to 486 nm, for an Abbe number of 9.0, which doesn't count, since the crystal absorbs at or near those wavelengths.", "Sunlight (AM1.5G) offers 7.1 mA/cm² above the band gap of 2.43 eV, of which a film 500 nm thick on a mirror, with no reflection at its front, absorbs 4.8. With only the radiative loss of a perfect absorber with that gap, a film's efficiency would be 9.3%."]}, "run_times": {"this_property": ["HSE06 single point with band energies (10 atoms, 48 k-points, bands at 7 k-points): 25 s on 16 vCPUs (AMD EPYC).", "r²SCAN+rVV10 single point with independent-particle optics, 2 runs (10 atoms, 80 k-points): 30 s (1 k-point for the optics, 28 empty bands) and 4.8 min (56 empty bands) on 4 vCPUs (AMD EPYC).", "Together these used 28 vCPU-minutes."]}}